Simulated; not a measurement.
{"formula": "Rb5BrCl4", "space_group": "C2/m", "property": "band gap under pressure", "method": {"name": "r²SCAN+rVV10, from cells of slightly less and more volume with the shape and atoms relaxed, at 0 K", "program": "dft", "known_error": "In our tests of r²SCAN on nine mostly stiff crystals without moments, the gap's dE/d ln V was on average 1.0 eV from the measured one and its dE/dP 7 meV per GPa, though a soft crystal's error per GPa can be many times that."}, "notes": ["The remaining notes are on the crystal's structure and ground state.", "The gap of a halide in r²SCAN+rVV10 is typically 25 to 35% too narrow, by our tests."], "values": {"gap_slope_with_pressure_meV_per_GPa": 162, "gap_slope_with_log_volume_eV": -2.89, "least_direct_gap_slope_with_log_volume_eV": -2.89, "hydrostatic_bulk_modulus_GPa": 17.8}, "structure": {"cell": {"a": 15.492, "b": 4.671, "c": 11.444, "beta": 119.49}, "sites": [["Rb", "2a", 0, 0, 0], ["Rb", "4i", 0.2021, 0, 0.8071], ["Rb", "4i", 0.3947, 0, 0.6042], ["Br", "2c", 0, 0, 0.5], ["Cl", "4i", 0.2019, 0, 0.2966], ["Cl", "4i", 0.4023, 0, 0.1007]], "relaxed_in": "r²SCAN+rVV10", "starting_structure": "a calculated one from the Alexandria database"}, "ground_state": {"method": "r²SCAN+rVV10", "program": "dft", "energy_above_hull_meV_per_atom": 7, "band_gap_eV": 5.14, "magnetic_order": "none"}, "notes_on_the_results": {"notes": ["With 2% less and more volume (steps of 0.02 in ln V), and the shape and atoms relaxed, the pressure changes by +0.37 and −0.34 GPa, which is a bulk modulus of 17.8 GPa. Each 1% of volume changes a by 0.33%, b by 0.33% and c by 0.34%, and the angles too.", "The r²SCAN+rVV10 gap changes by +58 meV when squeezed and by −58 meV when stretched, so dE/d ln V is −2.89 eV and dE/dP is 162.2 meV per GPa.", "The gap stays direct, so the least direct gap has nearly the same slope."]}, "run_times": {"this_property": ["r²SCAN+rVV10 relaxation in a fixed cell, 7 runs (10 atoms, 108 k-points): from 8 s to 11 s (both of those: 2 steps) on 16 vCPUs (Intel Xeon), summing to 63 s.", "r²SCAN+rVV10 single point with band energies, 3 runs (10 atoms, 30 k-points): from 6 s (bands at 59 k-points) to 7 s (bands at 38 k-points) on 16 vCPUs (Intel Xeon), summing to 19 s.", "Together these used 22 vCPU-minutes."]}}